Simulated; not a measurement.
{"formula": "CdTe", "space_group": "F-43m", "property": "Raman spectrum", "method": {"name": "harmonic modes at Γ, from force constants by displacements in r²SCAN+rVV10, and Born charges and Raman tensors by perturbation theory in r²SCAN, with Placzek's formula for a powder's areas at 532 nm and 300 K, off resonance", "program": "The DFT code, with our own scripts for the modes, their symmetries and their areas", "known_error": "In our tests on 40 insulators, half of 110 measured Raman lines were met within 1.4%, and nine in ten within 7%; the line of largest area was the one that is measured strongest in 8 of 10 crystals (whose spectra we took from memory), and no efficiency was set against a measured one."}, "notes": ["Stability away from Γ wasn't calculated.", "The values leave out spin–orbit coupling.", "The remaining notes are on the crystal's structure and ground state.", "Without spin–orbit coupling, a narrow gap in r²SCAN+rVV10 of a compound of Sb, Te, Hg or Tl can be too wide as well as too narrow.", "With spin–orbit coupling a gap in r²SCAN+rVV10 is usually too narrow, so it needn't be nearer the real one than the gap without."], "caution": "Some of these results are doubtful; see the notes after them.", "values": {"lines_allowed_by_symmetry": 1, "strongest_line_cm-1": 140, "strongest_line_percent_of_area": 100, "strongest_line_efficiency_1e-9_per_cm_per_sr": 200, "total_efficiency_1e-9_per_cm_per_sr": 200, "lines": [{"frequency_cm-1": 140, "symmetry": "T2", "area_percent_of_strongest": 100, "kinetic_energy_and_motion": "Cd 53%, Te 47%"}], "optical_modes_by_where_symmetry_allows_them": {"Raman and infrared": "T2"}, "mean_electronic_permittivity": 7.49}, "measured": ["The measured highest Raman-active phonon that isn't an LO mode is 141 cm⁻¹, at room temperature, by Raman scattering, on a film (Kosyak et al., Journal of Alloys and Compounds, 2016).", "A measured frequency includes anharmonicity, which a harmonic one leaves out, and a mode that the measurement doesn't see can lie higher.", "Measured: electronic permittivity 7.3.", "Measured: electronic permittivity 7.1.", "Measured: electronic permittivity 7.13."], "structure": {"cell": {"a": 6.52}, "sites": [["Cd", "4a", 0, 0, 0], ["Te", "4c", 0.25, 0.25, 0.25]], "relaxed_in": "r²SCAN+rVV10", "starting_structure": "a measured one from the Crystallography Open Database"}, "ground_state": {"method": "r²SCAN+rVV10", "program": "dft", "energy_above_hull_meV_per_atom": 0, "magnetic_order": "none"}, "notes_on_the_results": {"notes": ["With a least direct gap of only 1.17 eV in r²SCAN+rVV10, the Raman strengths are rough, and in our test a gap of 1.2 eV gave ZnO the wrong strongest line. They grow fast as a gap narrows, so any error in the gap shows in them, and a laser of 2.33 eV that is near the real gap, or above it, gives other strengths, by resonance.", "Polar modes are given at their transverse frequencies, with only the Raman area that is scattered near those. Their longitudinal and oblique waves scatter at other frequencies, up to 166 cm⁻¹, and are left out of the lines, the total and the shares."]}, "run_times": {"this_property": ["r²SCAN+rVV10 finite-difference Γ-point phonons with their ground state (2 atoms, 7×7×7 k-mesh): 24 s on 4 vCPUs (Intel Xeon).", "r²SCAN DFPT permittivity and Born charges with their ground state (2 atoms, 7×7×7 k-mesh, 10×10×10 k-mesh for the field's response in a reduced basis): 59 s on 4 vCPUs (Intel Xeon).", "r²SCAN DFPT Raman tensors and χ⁽²⁾ with their ground state (2 atoms, 5×5×5 k-mesh, 8×8×8 k-mesh for the field's response in a reduced basis): 65 s on 16 vCPUs (Intel Xeon).", "Together these used 23 vCPU-minutes."]}}